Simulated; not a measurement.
{"formula": "Cs2TiF6", "space_group": "P-3m1", "property": "band gap under pressure", "method": {"name": "r²SCAN, from cells of slightly less and more volume with the shape and atoms relaxed, at 0 K", "program": "dft", "known_error": "In our tests of r²SCAN on nine mostly stiff crystals without moments, the gap's dE/d ln V was on average 1.0 eV from the measured one and its dE/dP 7 meV per GPa, though a soft crystal's error per GPa can be many times that."}, "notes": ["The remaining notes are on the crystal's structure and ground state.", "The gap of a halide in r²SCAN is typically 25 to 35% too narrow, by our tests."], "caution": "Some of these results are doubtful; see the notes after them.", "values": {"gap_slope_with_pressure_meV_per_GPa": 19.8, "gap_slope_with_log_volume_eV": -0.49, "least_direct_gap_slope_with_log_volume_eV": -0.48, "hydrostatic_bulk_modulus_GPa": 24.9}, "structure": {"cell": {"a": 6.206, "c": 4.979}, "sites": [["Cs", "2d", "1/3", "2/3", 0.3003], ["Ti", "1a", 0, 0, 0], ["F", "6i", 0.1447, 0.8553, 0.7885]], "relaxed_in": "r²SCAN", "starting_structure": "a measured one from the Crystallography Open Database"}, "ground_state": {"method": "r²SCAN", "program": "dft", "energy_above_hull_meV_per_atom": 0, "band_gap_eV": 5.56, "magnetic_order": "none"}, "notes_on_the_results": {"notes": ["With 2% less and more volume (steps of 0.02 in ln V), and the shape and atoms relaxed, the pressure changes by +0.53 and −0.47 GPa, which is a bulk modulus of 24.9 GPa. Each 1% of volume changes a by 0.23% and c by 0.55%.", "The r²SCAN gap changes by +10 meV when squeezed and by −10 meV when stretched, so dE/d ln V is −0.49 eV and dE/dP is 19.8 meV per GPa.", "The gap stays direct, so the least direct gap has nearly the same slope.", "A slope of under 1 eV in the volume is within the method's error, so even its sign is unsure.", "The remaining notes are on the crystal's structure and ground state.", "Learned potentials relaxed some other structures of this formula and put them higher, and DFT didn't calculate them, so one may still be lower."]}, "run_times": {"this_property": ["r²SCAN relaxation in a fixed cell, 7 runs (9 atoms, 252 k-points): from 6 s (1 step) to 9 s (4 steps) on 16 vCPUs (AMD EPYC), summing to 49 s.", "r²SCAN single point with band energies, 3 runs (9 atoms, 80 k-points): from 8 s (bands at 50 k-points) to 16 s (bands at 51 k-points) on 4 vCPUs (AMD EPYC), summing to 33 s.", "Together these used 15 vCPU-minutes."]}}